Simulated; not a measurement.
{"step": "WBr* + H* → W* + HBr*", "face": "W(110)", "about": "Part of a network of reactions for the thermal atomic layer deposition of W on itself. The slab was cut from the crystal at rev-vdW-DF2's lattice (a = 3.172 Å), and is 6.7 Å thick, with its lowest 50% of atoms held. In rev-vdW-DF2's tests of this slab with Cl, CO and an adatom, a finer k-mesh than the energies' moved an energy of adsorption by up to 0.04 eV (2.1%), a wider cell (where the site was the same) by 0.010 eV (0.5%), and more held layers by 0.02 eV (0.8%), where the percentages are of those energies' mean size.", "method": "Plane-wave PAW DFT in our DFT code. rev-vdW-DF2 made the structures and vibrations, from starts that learned potentials proposed, and r²SCAN+rVV10, optB88-vdW and RPBE are single points on those structures. optB88-vdW is close kin to rev-vdW-DF2, so their agreement shows little, and RPBE has no dispersion, so it binds large fragments too weakly. A star marks what is adsorbed. Each fragment is alone in its cell on a clean face, where a film that grows is crowded and rough. Energies are electronic, with no zero-point energy unless they say so. The slab is W64, with its lowest 32 atoms held, in a cell of 1.14 nm² by 27.5 Å, with a dipole correction. Its k-mesh is 3×3 for structures and 3×3 for energies, which are extrapolated from a Gaussian smearing of 0.2 eV. Each energy had a search for lower electronic states. rev-vdW-DF2's also tested for a magnet, and the other methods have spin only where it found one. Wavenumbers are with the slab held still, so by the reduced mass the stretch of a bond to one of its atoms is too low, by up to about half where that atom is much the lighter. Reactants and products are each at their lowest found, and apart, from runs that aren't among those timed here. Atoms count as bonded within 1.22 times the sum of their covalent radii plus 0.1 Å, and hollows of different stacking aren't told apart.", "search": "The learned potential PET-MAD began 36 scans and 80 guesses with the bonds half made, and refined the lowest. Another learned potential climbed from 32 copies of the lowest tops. DFT tried 1 of the lowest paths, and a lower one may exist. Moves between sites and conformers are taken to be faster than the step. One calculator jumped between all these structures, which is the likely cause of any warning on its trajectory's energy.", "known_errors": ["Against 15 barriers of small molecules on Ru, Rh, Ir and NiAl, derived from measurements (three are those of functionals that match molecular beams, one of them RPBE), the mean absolute error was 0.41 eV (46% of the mean size) in rev-vdW-DF2, 0.50 (55%) in r²SCAN+rVV10, 0.35 (39%) in optB88-vdW and 0.16 (18%) in RPBE. On average rev-vdW-DF2 put the 7 from the gas 0.56 eV (77%) too low, the 5 splittings on the surface 0.29 eV (31%) too low and the 3 recombinations 0.28 eV (22%) too high. In rev-vdW-DF2, 29 differences between them of over 0.2 eV (0.87 on average) were 58% off, and 86% had the right sign. So rev-vdW-DF2 missed our pass mark (0.2 eV and 25%, with differences under 50% off and 85% right in sign). RPBE met it. Trends between faces are barely tested. No measured case had a halogen, a precursor or a large ligand, or was on Mo or a silicide.", "In all 26 whole reactions that were checked against tabulated enthalpies (of metal halides, carbonyls and RuO₄), all four methods put the way from the gaseous precursor to the film too far uphill, by a mean 1.6 to 1.9 eV a molecule (47% to 57% of the mean size). Their spread doesn't show this error, and how it's shared among the steps is unknown.", "A random 162 steps were searched again on PET-MAD alone, about three times as hard and from another seed. In rev-vdW-DF2 its top was over 0.1 eV lower (about 14% of a typical barrier) in 24, and that much higher in 11. Only 10 of the lower ones were converged saddles that lead to the products, and those were at most 0.5 eV lower.", "As a test of the program alone, VASP made r²SCAN+rVV10 single points on the same structures for 1099 steps of smaller fragments without spin. Its barriers differed from our DFT code's by a mean 0.004 eV (0.6% of their mean size), and by at most 0.03."], "outcome": "The top is a saddle that was converged on DFT's forces, with a negative curvature along its mode. DFT relaxations from its two sides gave the structures before and after it. Those could stop at 0.05 eV/Å, so either may be a shelf and no true minimum.", "top_above_the_reactants_eV": {"rev-vdW-DF2": 2.54, "r²SCAN+rVV10": 2.84, "optB88-vdW": 2.56, "RPBE": 2.77, "range": "0.30 eV, 11% of their mean size (0.30 eV without RPBE)"}, "reaction_energy_eV": {"rev-vdW-DF2": 2.31, "r²SCAN+rVV10": 2.59, "optB88-vdW": 2.32, "RPBE": 2.48, "range": "0.28 eV, 12% of their mean size (0.28 eV without RPBE)", "signs": "agree"}, "rates": {"about": "By transition-state theory, at kT/h over the highest in free energy of the top and the two sides, with no tunnelling, diffusion or count of equivalent paths. Where two fragments meet, a constant is per site, and is to be multiplied by both coverages. The adsorbate's atoms vibrate harmonically on a rigid slab, with imaginary modes and those under 50 cm⁻¹ raised to that, which understates the entropy of what is loosely bound.", "°C": [200, 300, 400], "forward": {"rev-vdW-DF2_zero_point_change_to_the_top_eV": -0.02, "rev-vdW-DF2_prefactor_over_the_top_at_300_°C_per_s": "2.6e+13", "log10_rate_constant_per_s": {"rev-vdW-DF2": [-13.5, -8.7, -5.4], "r²SCAN+rVV10": [-16.7, -11.4, -7.6], "optB88-vdW": [-13.6, -8.9, -5.5], "RPBE": [-16.0, -10.8, -7.1], "range": [3.2, 2.7, 2.2], "range_without_RPBE": [3.2, 2.7, 2.2]}}, "backward": {"rev-vdW-DF2_zero_point_change_to_the_top_eV": -0.02, "rev-vdW-DF2_prefactor_over_the_top_at_300_°C_per_s": "2.4e+12", "log10_rate_constant_per_s": {"rev-vdW-DF2": [10.0, 10.5, 10.8], "r²SCAN+rVV10": [9.8, 10.3, 10.6], "optB88-vdW": [10.0, 10.4, 10.7], "RPBE": [9.4, 9.9, 10.3], "range": [0.6, 0.6, 0.5], "range_without_RPBE": [0.2, 0.2, 0.2]}}}, "in_rev-vdW-DF2": {"apart": {"WBr*": "W to 4 W", "H*": "H to 3 W", "W*": "W to 4 W", "HBr*": "Br to 1 W"}, "along_the_path": {"before": {"eV_against_the_top_on_the_structures_mesh": -2.75, "parting_W1–Br2_Å": 2.53, "forming_Br2–H3_Å": 4.27, "bonded": "W to 4 W; Br to 1 W; H to 1 W"}, "top": {"eV_against_the_top_on_the_structures_mesh": 0.0, "parting_W1–Br2_Å": 3.5, "forming_Br2–H3_Å": 1.47, "bonded": "W to 4 W; Br to 1 W"}, "after": {"eV_against_the_top_on_the_structures_mesh": -0.12, "parting_W1–Br2_Å": 3.98, "forming_Br2–H3_Å": 1.53, "bonded": "W to 4 W; Br to 2 W"}}, "at_the_top": {"bonds_to_the_slab_Å": {"W1–W(s)": [2.46, 2.46, 2.65, 2.93], "Br2–W(s)": [2.85]}, "own_bonds_Å": {"Br2–H3": 1.47}, "bader_charge_e": -0.2, "bader_charges_e": {"W1": -0.17, "Br2": -0.14, "H3": 0.11}, "work_function_eV": {"clean": 5.02, "with_it": 4.21}, "d_band_centre_of_the_bonded_atoms_when_clean_eV": 0.0, "largest_move_of_a_slab_atom_Å": 0.16, "wavenumbers_cm-1": "74i 30 52 67 105 114 188 371 2144", "structure_Å": "W1 0.00 0.00 1.84; Br2 2.83 -1.81 2.85; H3 3.08 -0.48 3.43; W(s) -0.76 -1.45 0.00; W(s) -1.65 1.17 0.12; W(s) 1.97 -1.38 0.16; W(s) 1.11 1.21 0.01"}}, "notes_on_the_results": {"doubts": ["The minimum just before the top, with the reactants side by side, lies 0.20 eV below them apart, so the barrier from there is that much higher."]}, "run_times": ["a search for a fragment's poses with the learned potential PET-MAD (66 atoms): 63 s on 16 vCPUs (AMD EPYC).", "a search for a step's saddles with the learned potential PET-MAD (67 atoms): 1,945 s on 16 vCPUs (Intel Xeon).", "rev-vdW-DF2 search for a saddle and its ends in our DFT code, with the learned potential PET-MAD choosing the steps, 2 runs (67 atoms): 691 to 2,225 s each on 16 vCPUs (AMD EPYC).", "rev-vdW-DF2 relaxation of a slab in our DFT code (64 atoms): 78 s on 16 vCPUs (Intel Xeon).", "rev-vdW-DF2 single point on a slab in our DFT code, with a search for lower electronic states, 3 runs (64 to 67 atoms): 57 to 803 s each on 16 vCPUs (AMD EPYC, Intel Xeon).", "r²SCAN+rVV10 single point on a slab in our DFT code, with a search for lower electronic states, 2 runs (64 to 67 atoms): 232 to 371 s each on 16 vCPUs (Intel Xeon).", "optB88-vdW single point on a slab in our DFT code, with a search for lower electronic states, 2 runs (64 to 67 atoms): 48 to 128 s each on 16 vCPUs (AMD EPYC, Intel Xeon).", "RPBE single point on a slab in our DFT code, with a search for lower electronic states, 2 runs (64 to 67 atoms): 51 to 58 s each on 16 vCPUs (AMD EPYC, Intel Xeon).", "searches for saddles and their ends with a learned potential, and not DFT (67 atoms): 43 s on one shared H100.", "rev-vdW-DF2 force constants of an adsorbate by finite differences in our DFT code (67 atoms): 838 s on 16 vCPUs (AMD EPYC)."]}